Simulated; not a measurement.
{"formula": "ZrCo4Al8", "space_group": "I4/mmm", "property": "relaxed structure and formation energy", "method": {"name": "r²SCAN", "program": "dft", "known_error": "On alloys and other crystals with few anions or none in our tests, it missed measured formation enthalpies by 0.05 eV per atom and volumes by 1.5% on average. Its competing phases and elements may have used any of our builds. Put on one zero, their energies agreed within 0.13 meV per atom in nine of ten, but about one magnetic run in fifty ended in another state."}, "notes": ["A learned potential took the relaxation's first steps, and DFT finished it. No distortion of lower symmetry was looked for, except any that an order of spins or orbitals brings, so the crystal may be unstable against one.", "The hull is built from a list of measured and predicted phases of these elements, in the same method. Most of those were relaxed by a learned potential and then loosely by DFT, which in a few left the potential's cell as it was.", "In our tests the cohesive energies of 22 transition metals missed by 0.4 eV per atom on average, and a compound carries its elements' errors in proportion.", "The states at the Fermi level are averaged over about 0.1 eV.", "A label such as Al1 counts that element's sites, in the structure's order.", "The formation energy is relative to ω-Zr (lower in r²SCAN than its usual form), ferromagnetic fcc Co (lower in r²SCAN than its usual form) and fcc Al.", "Our list of phases has no other structure of this formula, so none was compared.", "r²SCAN puts the magnetic metals Cr, Fe and Co too low in energy beside many of their compounds, so one that has been made can seem unstable, most of all where that element is among its competing phases. In our tests, the formation energies of CoSb, Co₂P, Zr₂Co, HfCo₂, FeGe, FeSi and Cr₃Si lay about 0.1 to 0.2 eV per atom above measured ones, but those of Pt's alloys with Cr or Fe (CrPt₃, FePt, FePt₃ and Fe₃Pt) lay about as far below."], "values": {"formation_energy_eV_per_atom": -0.466, "energy_above_hull_meV_per_atom": 48, "cohesive_energy_eV_per_atom": 4.57, "band_gap_eV": 0.0, "states_at_fermi_level_per_eV_per_atom": 0.49, "unenhanced_sommerfeld_coefficient_mJ_per_K2_per_mol_of_atoms": 1.16, "density_g_per_cm3": 5.12, "volume_Å3_per_atom": 13.53, "magnetic_order": "none", "dimensions_of_bonding": 3, "is_polar": false, "nearest_neighbours_Å": {"Co–Al": 2.45, "Zr–Al": 2.82}, "neighbours": {"Zr": "12 Al (4 at 2.82 and 8 at 3.11 Å) and 8 Co at 3.22 Å", "Co": "8 Al (4 at 2.45 and 4 at 2.55 Å), 2 Co at 2.51 Å and 2 Zr at 3.22 Å [icosahedron]", "Al1": "4 Co at 2.55 Å, 9 Al (5 at 2.69 to 2.74 and 4 at 3.17 Å) and 1 Zr at 2.82 Å", "Al2": "4 Co at 2.45 Å, 6 Al (2 at 2.61, 2 at 2.69 and 2 at 2.71 Å) and 2 Zr at 3.11 Å [distorted icosahedron]"}, "lowest_mixture_of_other_formulas": [{"formula": "ZrCoAl5", "space_group": "P4/mmm", "share_of_atoms": 0.538, "formation_energy_eV_per_atom": -0.494, "structure_is_by_analogy": true}, {"formula": "CoAl", "space_group": "Pm-3m", "share_of_atoms": 0.462, "formation_energy_eV_per_atom": -0.537, "structure_is_from": "the Materials Project"}], "energy_above_that_mixture_meV_per_atom": 48}, "structure": {"cell": {"a": 8.378, "c": 5.014}, "sites": [["Zr", "2a", 0, 0, 0], ["Co", "8f", 0.25, 0.25, 0.25], ["Al", "8i", 0.3365, 0, 0], ["Al", "8j", 0.2797, 0.5, 0]], "relaxed_in": "r²SCAN", "before_relaxation": {"source": "a calculated one from the Alexandria database", "space_group": "I4/mmm", "cell": {"a": 8.434, "c": 5.068}, "sites": [["Zr", "2a", 0, 0, 0], ["Co", "8f", 0.25, 0.25, 0.25], ["Al", "8i", 0.336, 0, 0], ["Al", "8j", 0.2798, 0.5, 0]]}}, "notes_on_the_results": {"notes": ["The relaxed crystal is itself among the listed phases, one built by analogy with a form of ZrFe₄Al₈.", "No lower state came from starting with parallel or opposed spins."]}, "run_times": {"relaxation_and_ground_state": ["The learned potential PET-OMat, first guess at the structure, which DFT may not use (13 atoms): 11 s on 4 vCPUs (AMD EPYC).", "r²SCAN single point, 8 runs (13 atoms): from 12 s (256 k-points, light settings) to 34 s (180 k-points, spin-polarised, light settings) on 4 vCPUs (Intel Xeon), summing to 3.0 min.", "r²SCAN single point, 4 runs (spin-polarised, light settings): from 11 s (26 atoms, 90 k-points) to 25 s (26 atoms, 128 k-points) on 16 vCPUs, summing to 64 s.", "r²SCAN relaxation (13 atoms, 256 k-points, 5 steps): 6 s on 16 vCPUs (AMD EPYC).", "r²SCAN single point with band energies (13 atoms, 256 k-points, bands at 140 k-points): 7 s on 16 vCPUs (AMD EPYC).", "Together these used 33 vCPU-minutes."]}}